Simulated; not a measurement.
{"series": "Responses to fields and strains: Fluorite oxides with 2 Sc on cation sites and 1 anion vacancy, in a cell of 32 formula units, stress-free", "what_changes": "the host", "about": "These values are gathered from the members' own records, and the series may have further members that aren't given here. A pair of members is compared in the methods that have both. The methods disagree on it if two put it in opposite orders, each by more than any stated margin, and it's otherwise too close to tell if one is within that margin. Signs are counted likewise. A percentage is null where the mean size is within the margin. Agreement between methods doesn't show that they're right.", "quantities": [{"quantity": "the polar phase's mean static permittivity", "methods_and_checks": ["DFT, for one domain at 0 K, from structures that the learned potential PET-MAD proposed. Each functional has its own relaxations. Against measurements, the static permittivity of stress-free cells in r²SCAN+rVV10 had errors of −31 to +145% (8 values) in HfO2 and its alloys and −11 to +27% (6 values) in ZrO2 and its alloys."], "members": [{"member": "Hf0.5Zr0.5O2", "r²SCAN+rVV10": 22.7, "r²SCAN": 23.4, "PBEsol": 24.0, "LDA": 22.6, "HSE06": 22.4}, {"member": "HfO2", "r²SCAN+rVV10": 20.8, "r²SCAN": 21.4, "PBEsol": 22.1, "LDA": 21.0, "HSE06": 20.6}, {"member": "ZrO2", "r²SCAN+rVV10": 24.9, "r²SCAN": 25.6, "PBEsol": 26.2, "LDA": 24.5, "HSE06": 24.6}, {"member": "Hf0.75Zr0.25O2", "r²SCAN+rVV10": 21.7, "r²SCAN": 22.3, "PBEsol": 23.0, "LDA": 21.7, "HSE06": 21.5}, {"member": "Hf0.25Zr0.75O2", "r²SCAN+rVV10": 23.8, "r²SCAN": 24.6, "PBEsol": 25.2, "LDA": 23.6, "HSE06": 23.6}], "agreement": {"margin": 0.2, "all methods": {"on_each_member's_sign": {"agree": 5, "disagree": 0}, "on_each_pair's_order": {"agree": 10, "disagree": 0}}, "r²SCAN against r²SCAN+rVV10": {"on_each_member's_sign": {"agree": 5, "disagree": 0}, "on_each_pair's_order": {"agree": 10, "disagree": 0}, "mean_difference": 0.68, "mean_absolute_difference_as_percent_of_the_mean_size": 3.0, "mean_absolute_difference_in_changes_between_members_as_percent_of_their_mean_size": 4.9}, "PBEsol against r²SCAN+rVV10": {"on_each_member's_sign": {"agree": 5, "disagree": 0}, "on_each_pair's_order": {"agree": 10, "disagree": 0}, "mean_difference": 1.32, "mean_absolute_difference_as_percent_of_the_mean_size": 5.8, "mean_absolute_difference_in_changes_between_members_as_percent_of_their_mean_size": 1.9}, "LDA against r²SCAN+rVV10": {"on_each_member's_sign": {"agree": 5, "disagree": 0}, "on_each_pair's_order": {"agree": 10, "disagree": 0}, "mean_difference": -0.1, "mean_absolute_difference_as_percent_of_the_mean_size": 0.8, "mean_absolute_difference_in_changes_between_members_as_percent_of_their_mean_size": 13.6}, "HSE06 against r²SCAN+rVV10": {"on_each_member's_sign": {"agree": 5, "disagree": 0}, "on_each_pair's_order": {"agree": 10, "disagree": 0}, "mean_difference": -0.24, "mean_absolute_difference_as_percent_of_the_mean_size": 1.1, "mean_absolute_difference_in_changes_between_members_as_percent_of_their_mean_size": 2.9}}}, {"quantity": "the polar phase's e33, in C/m²", "methods_and_checks": ["DFT, for one domain at 0 K, from structures that the learned potential PET-MAD proposed. Each functional has its own relaxations. Signs are for an axis along the polarisation, as counted from the fluorite structure. This quantity wasn't checked against measurements in HfO2 or ZrO2."], "members": [{"member": "Hf0.5Zr0.5O2", "r²SCAN+rVV10": -1.32, "r²SCAN": -1.17, "PBEsol": -1.26, "LDA": -1.43, "HSE06": -1.15}, {"member": "HfO2", "r²SCAN+rVV10": -1.25, "r²SCAN": -1.13, "PBEsol": -1.2, "LDA": -1.32, "HSE06": -1.15}, {"member": "ZrO2", "r²SCAN+rVV10": -1.43, "r²SCAN": -1.25, "PBEsol": -1.35, "LDA": -1.57, "HSE06": -1.18}, {"member": "Hf0.75Zr0.25O2", "r²SCAN+rVV10": -1.28, "r²SCAN": -1.15, "PBEsol": -1.22, "LDA": -1.37, "HSE06": -1.15}, {"member": "Hf0.25Zr0.75O2", "r²SCAN+rVV10": -1.38, "r²SCAN": -1.22, "PBEsol": -1.31, "LDA": -1.5, "HSE06": -1.17}], "agreement": {"margin": 0.015, "all methods": {"on_each_member's_sign": {"agree": 5, "disagree": 0}, "on_each_pair's_order": {"agree": 6, "disagree": 0, "too_close_to_tell": 4}}, "r²SCAN against r²SCAN+rVV10": {"on_each_member's_sign": {"agree": 5, "disagree": 0}, "on_each_pair's_order": {"agree": 10, "disagree": 0}, "mean_difference": 0.148, "mean_absolute_difference_as_percent_of_the_mean_size": 11.1, "mean_absolute_difference_in_changes_between_members_as_percent_of_their_mean_size": 32.6}, "PBEsol against r²SCAN+rVV10": {"on_each_member's_sign": {"agree": 5, "disagree": 0}, "on_each_pair's_order": {"agree": 10, "disagree": 0}, "mean_difference": 0.064, "mean_absolute_difference_as_percent_of_the_mean_size": 4.8, "mean_absolute_difference_in_changes_between_members_as_percent_of_their_mean_size": 15.2}, "LDA against r²SCAN+rVV10": {"on_each_member's_sign": {"agree": 5, "disagree": 0}, "on_each_pair's_order": {"agree": 10, "disagree": 0}, "mean_difference": -0.106, "mean_absolute_difference_as_percent_of_the_mean_size": 8.0, "mean_absolute_difference_in_changes_between_members_as_percent_of_their_mean_size": 37.0}, "HSE06 against r²SCAN+rVV10": {"on_each_member's_sign": {"agree": 5, "disagree": 0}, "on_each_pair's_order": {"agree": 6, "disagree": 0, "too_close_to_tell": 4}, "mean_difference": 0.172, "mean_absolute_difference_as_percent_of_the_mean_size": 12.9, "mean_absolute_difference_in_changes_between_members_as_percent_of_their_mean_size": 82.6}}}, {"quantity": "the polar phase's d33 with its plane clamped, in pm/V", "methods_and_checks": ["DFT, for one domain at 0 K, from structures that the learned potential PET-MAD proposed. Each functional has its own relaxations. Signs are for an axis along the polarisation, as counted from the fluorite structure. This quantity wasn't checked against measurements in HfO2 or ZrO2."], "members": [{"member": "Hf0.5Zr0.5O2", "r²SCAN+rVV10": -3.36, "r²SCAN": -2.98, "PBEsol": -3.34, "LDA": -3.65, "HSE06": -2.86}, {"member": "HfO2", "r²SCAN+rVV10": -3.08, "r²SCAN": -2.79, "PBEsol": -3.1, "LDA": -3.29, "HSE06": -2.8}, {"member": "ZrO2", "r²SCAN+rVV10": -3.77, "r²SCAN": -3.29, "PBEsol": -3.69, "LDA": -4.13, "HSE06": -2.99}, {"member": "Hf0.75Zr0.25O2", "r²SCAN+rVV10": -3.21, "r²SCAN": -2.87, "PBEsol": -3.2, "LDA": -3.45, "HSE06": -2.82}, {"member": "Hf0.25Zr0.75O2", "r²SCAN+rVV10": -3.58, "r²SCAN": -3.16, "PBEsol": -3.53, "LDA": -3.91, "HSE06": -2.93}], "agreement": {"margin": 0.05, "all methods": {"on_each_member's_sign": {"agree": 5, "disagree": 0}, "on_each_pair's_order": {"agree": 8, "disagree": 0, "too_close_to_tell": 2}}, "r²SCAN against r²SCAN+rVV10": {"on_each_member's_sign": {"agree": 5, "disagree": 0}, "on_each_pair's_order": {"agree": 10, "disagree": 0}, "mean_difference": 0.382, "mean_absolute_difference_as_percent_of_the_mean_size": 11.2, "mean_absolute_difference_in_changes_between_members_as_percent_of_their_mean_size": 26.3}, "PBEsol against r²SCAN+rVV10": {"on_each_member's_sign": {"agree": 5, "disagree": 0}, "on_each_pair's_order": {"agree": 10, "disagree": 0}, "mean_difference": 0.028, "mean_absolute_difference_as_percent_of_the_mean_size": 1.1, "mean_absolute_difference_in_changes_between_members_as_percent_of_their_mean_size": 13.7}, "LDA against r²SCAN+rVV10": {"on_each_member's_sign": {"agree": 5, "disagree": 0}, "on_each_pair's_order": {"agree": 10, "disagree": 0}, "mean_difference": -0.286, "mean_absolute_difference_as_percent_of_the_mean_size": 8.4, "mean_absolute_difference_in_changes_between_members_as_percent_of_their_mean_size": 22.3}, "HSE06 against r²SCAN+rVV10": {"on_each_member's_sign": {"agree": 5, "disagree": 0}, "on_each_pair's_order": {"agree": 8, "disagree": 0, "too_close_to_tell": 2}, "mean_difference": 0.52, "mean_absolute_difference_as_percent_of_the_mean_size": 15.3, "mean_absolute_difference_in_changes_between_members_as_percent_of_their_mean_size": 72.0}}}, {"quantity": "the tetragonal phase's mean static permittivity", "methods_and_checks": ["DFT, for one domain at 0 K, from structures that the learned potential PET-MAD proposed. Each functional has its own relaxations. Against measurements, the static permittivity of stress-free cells in r²SCAN+rVV10 had errors of −31 to +145% (8 values) in HfO2 and its alloys and −11 to +27% (6 values) in ZrO2 and its alloys."], "members": [{"member": "Hf0.5Zr0.5O2", "r²SCAN+rVV10": 57.0, "r²SCAN": 81.7, "PBEsol": 62.0, "LDA": 43.6, "HSE06": 62.4}, {"member": "HfO2", "note": "In r²SCAN the tetragonal cell has distorted with the cell's own period, and only 46% of the Hf and Zr that could have eight bonds keep them. That can halve its permittivity. The other methods are in a less distorted form.", "r²SCAN+rVV10": 66.7, "r²SCAN": 34.1, "PBEsol": 74.7, "LDA": 48.2, "HSE06": 87.3}, {"member": "ZrO2", "r²SCAN+rVV10": 44.1, "r²SCAN": 51.1, "PBEsol": 47.5, "LDA": 37.8, "HSE06": 47.6}, {"member": "Hf0.75Zr0.25O2", "r²SCAN+rVV10": 60.7, "r²SCAN": 79.5, "PBEsol": 66.3, "LDA": 44.5, "HSE06": 104.0}, {"member": "Hf0.25Zr0.75O2", "r²SCAN+rVV10": 45.6, "r²SCAN": 54.9, "PBEsol": 49.3, "LDA": 38.5, "HSE06": 50.1}], "agreement": {"margin": 0.4, "all methods": {"on_each_member's_sign": {"agree": 5, "disagree": 0}, "on_each_pair's_order": {"agree": 5, "disagree": 5}}, "r²SCAN against r²SCAN+rVV10": {"on_each_member's_sign": {"agree": 5, "disagree": 0}, "on_each_pair's_order": {"agree": 5, "disagree": 5}, "mean_difference": 5.44, "mean_absolute_difference_as_percent_of_the_mean_size": 33.7, "mean_absolute_difference_in_changes_between_members_as_percent_of_their_mean_size": 209.6}, "PBEsol against r²SCAN+rVV10": {"on_each_member's_sign": {"agree": 5, "disagree": 0}, "on_each_pair's_order": {"agree": 10, "disagree": 0}, "mean_difference": 5.14, "mean_absolute_difference_as_percent_of_the_mean_size": 9.4, "mean_absolute_difference_in_changes_between_members_as_percent_of_their_mean_size": 18.4}, "LDA against r²SCAN+rVV10": {"on_each_member's_sign": {"agree": 5, "disagree": 0}, "on_each_pair's_order": {"agree": 10, "disagree": 0}, "mean_difference": -12.3, "mean_absolute_difference_as_percent_of_the_mean_size": 22.4, "mean_absolute_difference_in_changes_between_members_as_percent_of_their_mean_size": 55.6}, "HSE06 against r²SCAN+rVV10": {"on_each_member's_sign": {"agree": 5, "disagree": 0}, "on_each_pair's_order": {"agree": 9, "disagree": 1}, "mean_difference": 15.5, "mean_absolute_difference_as_percent_of_the_mean_size": 28.2, "mean_absolute_difference_in_changes_between_members_as_percent_of_their_mean_size": 158.7}}}, {"quantity": "the monoclinic phase's mean static permittivity", "methods_and_checks": ["DFT, for one domain at 0 K, from structures that the learned potential PET-MAD proposed. Each functional has its own relaxations. Against measurements, the static permittivity of stress-free cells in r²SCAN+rVV10 had errors of −31 to +145% (8 values) in HfO2 and its alloys and −11 to +27% (6 values) in ZrO2 and its alloys."], "members": [{"member": "Hf0.5Zr0.5O2", "r²SCAN+rVV10": 18.2, "r²SCAN": 18.6, "PBEsol": 19.1, "LDA": 18.1, "HSE06": 17.9}, {"member": "HfO2", "r²SCAN+rVV10": 17.1, "r²SCAN": 17.4, "PBEsol": 18.0, "LDA": 17.2, "HSE06": 16.8}, {"member": "ZrO2", "r²SCAN+rVV10": 19.3, "r²SCAN": 19.7, "PBEsol": 20.2, "LDA": 19.1, "HSE06": 18.9}, {"member": "Hf0.75Zr0.25O2", "r²SCAN+rVV10": 17.6, "r²SCAN": 17.9, "PBEsol": 18.5, "LDA": 17.6, "HSE06": 17.3}, {"member": "Hf0.25Zr0.75O2", "r²SCAN+rVV10": 18.8, "r²SCAN": 19.2, "PBEsol": 19.8, "LDA": 18.7, "HSE06": 18.5}], "agreement": {"margin": 0.2, "all methods": {"on_each_member's_sign": {"agree": 5, "disagree": 0}, "on_each_pair's_order": {"agree": 10, "disagree": 0}}, "r²SCAN against r²SCAN+rVV10": {"on_each_member's_sign": {"agree": 5, "disagree": 0}, "on_each_pair's_order": {"agree": 10, "disagree": 0}, "mean_difference": 0.36, "mean_absolute_difference_as_percent_of_the_mean_size": 2.0, "mean_absolute_difference_in_changes_between_members_as_percent_of_their_mean_size": 5.4}, "PBEsol against r²SCAN+rVV10": {"on_each_member's_sign": {"agree": 5, "disagree": 0}, "on_each_pair's_order": {"agree": 10, "disagree": 0}, "mean_difference": 0.92, "mean_absolute_difference_as_percent_of_the_mean_size": 5.1, "mean_absolute_difference_in_changes_between_members_as_percent_of_their_mean_size": 3.6}, "LDA against r²SCAN+rVV10": {"on_each_member's_sign": {"agree": 5, "disagree": 0}, "on_each_pair's_order": {"agree": 10, "disagree": 0}, "mean_difference": -0.06, "mean_absolute_difference_as_percent_of_the_mean_size": 0.5, "mean_absolute_difference_in_changes_between_members_as_percent_of_their_mean_size": 12.5}, "HSE06 against r²SCAN+rVV10": {"on_each_member's_sign": {"agree": 5, "disagree": 0}, "on_each_pair's_order": {"agree": 10, "disagree": 0}, "mean_difference": -0.32, "mean_absolute_difference_as_percent_of_the_mean_size": 1.8, "mean_absolute_difference_in_changes_between_members_as_percent_of_their_mean_size": 3.6}}}]}